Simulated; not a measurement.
{"formula": "Eu2Mg3H10", "space_group": "C2/m", "property": "dielectric response", "method": {"name": "r²SCAN finite displacements for the vibrations and the Born charges, by forces and Berry phases, and HSE06 perturbation theory for the electronic permittivity, at 0 K, in its magnetic order", "program": "dft", "known_error": "In our tests of this method on magnetic insulators in which HSE06 gave a value, most of them with a U, the electronic permittivity was typically 5% from the measured one (12 crystals, whose mean errors reached 10%), and the static one typically 7% (15, many measured at room temperature, whose mean errors reached 21%)."}, "notes": ["The indices and the reflectance, at normal incidence, hold well below the gap and above the vibrations, and the polarisability is by Clausius and Mossotti's relation. A single permittivity is a mean over directions, and the single index and the reflectance follow from the mean electronic permittivity. The principal indices are listed lowest first, and the birefringence is their spread.", "Tensors have x along a and y in the plane of a and b, and a Born tensor is that of the atom at its site's listed position, with a row for each direction of the field. An element's sites are numbered in the structure's order.", "The listed frequencies are harmonic, at Γ and transverse, with each degenerate set given once, and a negative one is imaginary. Stability away from Γ wasn't calculated.", "The remaining notes are on the crystal's structure and ground state.", "The measured crystal that matches it was made under high pressure, and may be only metastable at normal pressure.", "r²SCAN can make the volume of a compound of divalent Eu 5% too small.", "r²SCAN puts europium's filled 4f states too high, so the real gap may be much wider than r²SCAN's.", "r²SCAN can choose the wrong magnetic order, or give one to a crystal that really has none."], "caution": "Some of these results are doubtful; see the notes after them.", "values": {"static_permittivity": null, "electronic_permittivity": 4.62, "ionic_permittivity": null, "refractive_index": 2.15, "principal_refractive_indices": [2.129, 2.154, 2.163], "birefringence": 0.034, "reflectance_below_the_gap": 0.133, "electronic_polarisability_Å3_per_formula_unit": 21.6, "static_permittivity_tensor": null, "electronic_permittivity_tensor": [[4.61, 0, -0.05], [0, 4.68, 0], [-0.05, 0, 4.56]], "born_charges_e": [{"site": "Eu1", "mean": 2.35, "tensor": [[2.35, 0, -0.01], [0, 2.44, 0], [-0.09, 0, 2.24]]}, {"site": "Eu2", "mean": 2.23, "tensor": [[2.04, 0, -0.21], [0, 2.3, 0], [-0.15, 0, 2.34]]}, {"site": "Mg1", "mean": 1.85, "tensor": [[2.11, 0, -0.04], [0, 1.83, 0], [-0.03, 0, 1.61]]}, {"site": "Mg2", "mean": 1.71, "tensor": [[1.53, 0, -0.04], [0, 1.86, 0], [0.04, 0, 1.75]]}, {"site": "Mg3", "mean": 1.92, "tensor": [[2.01, 0, 0.17], [0, 1.86, 0], [0.18, 0, 1.9]]}, {"site": "H1", "mean": -1.1, "tensor": [[-1.0, -0.04, 0.02], [0, -1.18, -0.06], [-0.01, -0.01, -1.12]]}, {"site": "H2", "mean": -1.01, "tensor": [[-1.12, 0, -0.19], [0, -1.06, 0], [-0.2, 0, -0.86]]}, {"site": "H3", "mean": -0.99, "tensor": [[-1.16, 0, 0.07], [0, -0.9, 0], [0.07, 0, -0.91]]}, {"site": "H4", "mean": -1.03, "tensor": [[-0.83, 0, 0.1], [0, -1.14, 0], [0.13, 0, -1.13]]}, {"site": "H5", "mean": -1.03, "tensor": [[-0.86, 0, -0.01], [0, -1.16, 0], [-0.02, 0, -1.08]]}, {"site": "H6", "mean": -0.98, "tensor": [[-0.89, 0, -0.03], [0, -0.97, 0], [-0.02, 0, -1.09]]}, {"site": "H7", "mean": -0.98, "tensor": [[-1.08, 0.01, 0], [-0.02, -0.93, 0], [-0.04, -0.01, -0.91]]}, {"site": "H8", "mean": -0.97, "tensor": [[-1.0, 0.01, 0.08], [0.06, -1.01, -0.03], [0.09, -0.09, -0.91]]}], "infrared_active_frequencies_cm-1": [-239, -152, 26, 62, 83, 111, 133, 136, 149, 204, 229, 252, 283, 290, 372, 490, 509, 579, 613, 631, 653, 696, 722, 723, 784, 834, 846, 861, 863, 874, 904, 1008, 1024, 1078, 1097, 1137, 1193, 1216, 1251, 1308, 1312, 1364, 1413, 1418, 1490], "permittivity_that_each_adds": null, "other_optical_frequencies_cm-1": [-12, 43, 70, 76, 85, 101, 163, 208, 215, 226, 257, 259, 263, 297, 419, 426, 486, 498, 603, 668, 681, 689, 720, 746, 806, 820, 825, 882, 939, 1004, 1011, 1053, 1104, 1144, 1198, 1215, 1259, 1274, 1339, 1379, 1441, 1592], "highest_polar_longitudinal_frequency_cm-1": 1494}, "structure": {"cell": {"a": 17.378, "b": 5.62, "c": 7.246, "beta": 110.93}, "sites": [["Eu", "4i", 0.1165, 0, 0.722], ["Eu", "4i", 0.2231, 0, 0.3186], ["Mg", "4g", 0, 0.2415, 0], ["Mg", "4i", 0.3245, 0, 0.9755], ["Mg", "4i", 0.4248, 0, 0.5524], ["H", "4e", 0.25, 0.25, 0], ["H", "4h", 0, 0.2642, 0.5], ["H", "4i", 0.0118, 0, 0.1919], ["H", "4i", 0.2597, 0, 0.702], ["H", "4i", 0.3638, 0, 0.2579], ["H", "4i", 0.4808, 0, 0.823], ["H", "8j", 0.1151, 0.2244, 0.0337], ["H", "8j", 0.1542, 0.2526, 0.4817]], "relaxed_in": "r²SCAN", "starting_structure": "a measured one, of the deuterated compound, from the Crystallography Open Database"}, "ground_state": {"method": "r²SCAN", "program": "dft", "energy_above_hull_meV_per_atom": 14, "magnetic_order": "ferromagnetic"}, "notes_on_the_results": {"notes": ["Those differ slightly, which adds to the error of any difference between the runs, and can by itself fail a check.", "Perturbation theory here doesn't take r²SCAN with spin, so the electronic permittivity is HSE06's, on the same structure. The field's k-mesh was a little too coarse. So HSE06's response is corrected by half of the change that PBEsol+U shows from that mesh to a converged one, since HSE06's electronic permittivity changed by about that share in our tests. Uncorrected, the mean electronic permittivity is 4.58. In our tests HSE06's electronic permittivity was 5% below the measured one in MnO, but 20 and 51% above it in two compounds of Eu.", "The static permittivity is too unsure to count as a result. A vibration at Γ is imaginary, at 239i cm⁻¹, so in r²SCAN the crystal would distort, unless zero-point motion or heat holds it. The ions' response holds only at a minimum. Moving the atoms along the vibration at 239i cm⁻¹ would lower the space group to C2. From the electrons and the real vibrations alone, the static permittivity would be 12.2 along b, and from 18.2 to 152 in the plane of a and c, with a mean of 60.7. That leaves out a polar vibration that came out imaginary or at zero, so a real crystal's value may be far higher for a field along that vibration's dipole.", "The lowest optical vibration's kinetic energy is 91% H, and the highest one's 99% H.", "By site, the lowest vibration's kinetic energy is 29% H4, 28% H1 and 25% H5.", "Where the gap without exact exchange is narrow or closed, as it is here, HSE06's electronic permittivity can be far off.", "The structure's symmetry forbids piezoelectricity.", "For comparison, the crystal was relaxed again and calculated wholly in PBEsol, with a U of 8.8 eV on Eu. Its volume there is 1.2% smaller. Its gap on the k-mesh is then 1.96 eV. That gives a mean electronic permittivity of 5.29 and no firm static one, with the lowest vibration at 216i cm⁻¹. That relaxation, and any run in PBEsol with phonons or Berry phases, count in this record's times, but not in its values."]}, "run_times": {"this_property": ["r²SCAN finite-difference Γ-point phonons with their ground state (30 atoms, 135 k-points, spin-polarised): 51 min on 16 vCPUs (Intel Xeon).", "r²SCAN single point with Berry-phase polarisation, 54 runs (30 atoms, 245 k-points, spin-polarised): 23 s to 5.6 min each on 16 vCPUs, summing to 86 min.", "HSE06 single point (30 atoms, 24 k-points, spin-polarised): 78 s on 16 vCPUs (Intel Xeon).", "HSE06 DFPT permittivity and Born charges with their ground state (30 atoms, 24 k-points, spin-polarised): 39 min on 32 vCPUs (Intel Xeon).", "PBEsol+U single point (30 atoms, 36 k-points, spin-polarised): 19 s on 4 vCPUs (Intel Xeon).", "PBEsol+U single point, 2 runs (30 atoms, 135 k-points, spin-polarised): 13 to 23 s each on 16 vCPUs.", "PBEsol+U single point with band energies, 6 runs (30 atoms, 135 k-points, spin-polarised): from 15 s (bands at 15 k-points) to 28 s (bands at 68 k-points) on 16 vCPUs, summing to 2.0 min.", "PBEsol+U DFPT permittivity and Born charges with their ground state (30 atoms, 24 k-points, spin-polarised): 2.2 min on 16 vCPUs (Intel Xeon).", "PBEsol+U DFPT permittivity and Born charges with their ground state (30 atoms, 48 k-points, further k-points of its own for the field's response, spin-polarised): 2.4 min on 16 vCPUs (Intel Xeon).", "PBEsol+U relaxation (30 atoms, 36 k-points, spin-polarised, 5 steps): 12 s on 16 vCPUs (AMD EPYC).", "PBEsol+U DFPT Γ-point phonons, permittivity and Born charges with their ground state (30 atoms, 48 k-points, further k-points of its own for the field's response, spin-polarised): 1.8 min on 16 vCPUs (AMD EPYC).", "Together these used 60 vCPU-hours."]}}